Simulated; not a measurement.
{"formula": "Ca9In4H", "space_group": "I4/m", "property": "orbital make-up of the electronic states", "method": {"name": "r²SCAN, with Löwdin's projections of the states", "program": "our DFT code", "known_error": "In our tests on 61 crystals, our DFT code and VASP agreed within 0.05 eV on a centre and 1 point on a share nine times in ten, but another choice of orbitals often changes a share by 10 to 60% of itself, and typically moves a centre by 0.1 eV, or by 0.3 for an early metal's d and 0.7 for a metal's p."}, "notes": ["Our DFT code projects the states on free atoms' orbitals, made orthogonal by Löwdin's method, and our own script averages over energy, so counts and shares are approximate.", "A shell's centre is the mean energy of the middle 80% of its filled states, over all its element's atoms, and its marks are the means around their 10% and 90% points. Its count includes its share of the bonds, so a formally empty shell has one too.", "Energies are from the Fermi level, and states are counted down to −12 eV, or −17 for In 5s and In 5p. A shell may have gaps between its marks, so its centre is a mean and needn't be a level. Weight in a distant band can pull a mark far out, and the centre too.", "Densities of states are of both spins, and are converged to about 5%, except beside narrow peaks and in dips. Those at the Fermi level are averaged over about 0.1 eV, so beside a steep edge they take in its tail.", "The rest of the states lies in shells that aren't named, such as most elements' outer s, or in no orbital, as between the atoms. Most metals' empty p shells aren't projected on, so their neighbours' counts and shares take in part of that weight.", "The empty d shell of Ca is projected on for the shares, and not for the counts.", "The d shell of Ca is wide enough to take in part of the neighbours' states, so its weight at the Fermi level can be too high.", "These states are calculated without spin–orbit coupling, which would split In 5p."], "structure": {"cell": {"a": 12.497, "c": 5.37}, "sites": [["Ca", "2a", 0, 0, 0], ["Ca", "8h", 0.1135, 0.3778, 0], ["Ca", "8h", 0.3174, 0.5993, 0], ["In", "8h", 0.0995, 0.7621, 0], ["H", "2b", 0, 0, 0.5]], "relaxed_in": "r²SCAN", "starting_structure": "a calculated one, made by putting other elements into a structure from the Materials Project or the Crystallography Open Database and relaxing it with the learned potential PET-OMat"}, "values": {"filled_shells": {"In 5s": {"electrons_per_atom": 1.6, "centre_eV": -5.16, "lower_mark_eV": -5.9, "upper_mark_eV": -3.1}, "In 5p": {"electrons_per_atom": 3.6, "centre_eV": -1.02, "lower_mark_eV": -2.2, "upper_mark_eV": -0.2}, "H 1s": {"electrons_per_atom": 1.6, "centre_eV": -4.7, "lower_mark_eV": -5.3, "upper_mark_eV": -2.8}}, "states_at_the_fermi_level_per_eV_per_atom": 0.68, "mean_states_per_eV_per_atom_in_ranges_from_the_fermi_level": {"−1.5 to 0 eV": 0.67, "−0.3 to 0 eV": 0.86, "0 to 0.3 eV": 0.45, "0 to 1.5 eV": 0.5}, "shares_at_the_fermi_level_percent": {"In 5p": 47, "Ca 3d": 45, "In 5s": 1, "the rest": 7}, "states_at_the_fermi_level_per_eV_per_atom_of_its_element": {"Ca 3d": 0.48, "In 5s": 0.017, "In 5p": 1.12, "H 1s": 0.007}}, "ground_state": {"method": "r²SCAN", "program": "our DFT code", "energy_above_hull_meV_per_atom": 8, "magnetic_order": "none"}, "notes_on_the_results": {"notes": ["Within 1.5 eV of the Fermi level the density of states, per eV and atom and averaged over about 0.1 eV, is highest (1.02) at the upper end of that range. Within 1.5 eV of the Fermi level it is lowest (0.16) at +0.60 eV."]}, "run_times": {"this_property": ["Our DFT code, r²SCAN single point with density of states, 2 runs (14 atoms, 7×7×7 k-mesh, 13×13×13 k-mesh for the density of states): 93 s to 2.0 min each on 16 vCPUs (Intel Xeon).", "Of these, the runs added for the analysis of the shells (methods run: r²SCAN) used 32 vCPU-minutes.", "Of these, the runs added for the analysis of the Fermi level (methods run: r²SCAN) used 25 vCPU-minutes.", "A calculation may also rest on runs that weren't added for it."]}}